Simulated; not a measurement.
{"formula": "Ag3MnCr8S16", "space_group": "R3m", "property": "electric field gradients and quadrupole couplings", "method": {"name": "r²SCAN", "program": "dft", "known_error": "In our tests on 74 crystals, none a known magnet or with a U, 83 quadrupole couplings lay typically 10% from the measured ones, but small ones can be far off, and in four salts with nearly degenerate d orbitals Fe's Mössbauer splittings were mostly 1.6 to 3 times too large."}, "notes": ["The gradients are for atoms at rest. Vzz is the tensor's principal value of largest size. A coupling is the size of eQVzz/h, for the isotope's tabulated quadrupole moment Q (Stone, IAEA, INDC(NDS)-0833, 2021). A site's number counts its element's sites in the structure's order.", "The gradients are those of the magnetic state, whose order, uneven filling of the orbitals or slight distortion can give a site a gradient or an asymmetry that the structure's symmetry forbids. Where it makes a site's atoms differ, the largest is given. An NQR line leaves out the hyperfine field of that order, which would split it.", "The remaining notes are on the crystal's structure and ground state.", "Without a U, r²SCAN can turn an insulating sulfide or selenide with moments into a metal, as r²SCAN did GaV₄S₈ in our tests, though most such metals had no gap in HSE06 either.", "r²SCAN can give a metal moments that are too large, or that the real one lacks, and can choose the wrong order."], "caution": "Some of these results are doubtful; see the notes after them.", "values": {"sites": {"Ag1": {"Vzz_1e21_V_per_m2": null}, "Ag2": {"Vzz_1e21_V_per_m2": null}, "Ag3": {"Vzz_1e21_V_per_m2": 0.45, "asymmetry": 0.0}, "Mn": {"Vzz_1e21_V_per_m2": 0.03}, "Cr1": {"Vzz_1e21_V_per_m2": -0.89, "asymmetry": 0.0, "isotope": "53Cr", "quadrupole_coupling_size_MHz": 3.23, "highest_NQR_line_MHz": 1.62}, "Cr2": {"Vzz_1e21_V_per_m2": -1.17, "asymmetry": 0.0, "isotope": "53Cr", "quadrupole_coupling_size_MHz": 4.26, "highest_NQR_line_MHz": 2.13}, "Cr3": {"Vzz_1e21_V_per_m2": -1.45, "asymmetry": 0.36, "isotope": "53Cr", "quadrupole_coupling_size_MHz": 5.25, "highest_NQR_line_MHz": 2.68}, "Cr4": {"Vzz_1e21_V_per_m2": -1.29, "asymmetry": 0.99, "isotope": "53Cr", "quadrupole_coupling_size_MHz": 4.69, "highest_NQR_line_MHz": 2.7}, "S1": {"Vzz_1e21_V_per_m2": 2.3, "asymmetry": 0.0, "isotope": "33S", "quadrupole_coupling_size_MHz": 3.85, "highest_NQR_line_MHz": 1.93}, "S2": {"Vzz_1e21_V_per_m2": 1.91, "asymmetry": 0.0, "isotope": "33S", "quadrupole_coupling_size_MHz": 3.2, "highest_NQR_line_MHz": 1.6}, "S3": {"Vzz_1e21_V_per_m2": 1.05, "asymmetry": 0.0, "isotope": "33S", "quadrupole_coupling_size_MHz": 1.76, "highest_NQR_line_MHz": 0.878}, "S4": {"Vzz_1e21_V_per_m2": 1.33, "asymmetry": 0.0, "isotope": "33S", "quadrupole_coupling_size_MHz": 2.23, "highest_NQR_line_MHz": 1.11}, "S5": {"Vzz_1e21_V_per_m2": 2.19, "asymmetry": 0.07, "isotope": "33S", "quadrupole_coupling_size_MHz": 3.68, "highest_NQR_line_MHz": 1.84}, "S6": {"Vzz_1e21_V_per_m2": 0.99, "asymmetry": 0.2, "isotope": "33S", "quadrupole_coupling_size_MHz": 1.67, "highest_NQR_line_MHz": 0.84}, "S7": {"Vzz_1e21_V_per_m2": 1.48, "asymmetry": 0.09, "isotope": "33S", "quadrupole_coupling_size_MHz": 2.48, "highest_NQR_line_MHz": 1.24}, "S8": {"Vzz_1e21_V_per_m2": 1.67, "asymmetry": 0.09, "isotope": "33S", "quadrupole_coupling_size_MHz": 2.8, "highest_NQR_line_MHz": 1.4}}}, "structure": {"cell": {"a": 7.167, "c": 35.087}, "sites": [["Ag", "3a", 0, 0, 0], ["Ag", "3a", 0, 0, 0.1252], ["Ag", "3a", 0, 0, 0.4996], ["Mn", "3a", 0, 0, 0.6245], ["Cr", "3a", 0, 0, 0.3134], ["Cr", "3a", 0, 0, 0.8118], ["Cr", "9b", 0.165, 0.835, 0.8954], ["Cr", "9b", 0.1659, 0.8341, 0.3955], ["S", "3a", 0, 0, 0.1951], ["S", "3a", 0, 0, 0.43], ["S", "3a", 0, 0, 0.6917], ["S", "3a", 0, 0, 0.9304], ["S", "9b", 0.1479, 0.8521, 0.7678], ["S", "9b", 0.1529, 0.8471, 0.2692], ["S", "9b", 0.1851, 0.8149, 0.023], ["S", "9b", 0.1857, 0.8143, 0.5228]], "relaxed_in": "r²SCAN", "starting_structure": "a guess, made by putting other elements into another crystal's structure, and relaxing or resizing it with learned potentials"}, "ground_state": {"method": "r²SCAN", "program": "dft", "energy_above_hull_meV_per_atom": 2, "magnetic_order": "ferromagnetic"}, "notes_on_the_results": {"notes": ["In 10²¹ V/m², Vzz comes out as −0.25 (asymmetry 0.00) at Ag1 and −0.19 (asymmetry 0.00) at Ag2. That isn't given as a value, since it changes much with the k-points.", "At Mn, a coarser mesh of k-points changes the gradient by 50%.", "By Löwdin's projections, Mn's d orbitals hold 5.32 electrons, and dxy + dx²−y² − (dxz + dyz)/2 − dz² is 0.00, with z along the axis of Vzz. These counts move charge from anions to cations, so they compare only between sites with like neighbours, and to about 0.03 electron. A positive imbalance makes Vzz more positive, but uneven p orbitals, which aren't counted, often outweigh it.", "At Ag3, Cr1, Cr2, Cr3, Cr4, S1, S2, S3, S4, S5, S6, S7 and S8, a coarser mesh of k-points may change the gradient by up to a quarter, or by 0.04 × 10²¹ V/m² where it is small.", "At Mn the asymmetry comes out as 0.00, with Vzz along c (towards a neighbouring S), and 55Mn's coupling and highest NQR line as 0.279 and 0.084 MHz. Only Vzz is given as a value, and it shows only that the gradient is near zero, since in a metal so small a one may be mostly the k-mesh's noise.", "Where the asymmetry is near 1, Vzz's sign and axis say little.", "The remaining notes are on the crystal's structure and ground state.", "The Mn ions lie on a symmetry axis and, by a rough count from the net moment, may have their d level partly filled, and no run started from a Jahn–Teller distortion that alternates from ion to ion. So r²SCAN could have missed a gap that needs such a distortion, or an order of the orbitals or charges.", "The ground state's Fermi level lies about 0.4 eV below a gap of about 1.1 eV, with 3 holes between them for every 28 atoms."]}, "run_times": {"this_property": ["r²SCAN single point with electric field gradients, 2 runs (28 atoms, spin-polarised): 76 s (108 k-points) and 1.7 min (196 k-points) on 16 vCPUs (AMD EPYC).", "r²SCAN single point (28 atoms, 196 k-points, spin-polarised): 2.5 min on 16 vCPUs (AMD EPYC).", "Together these used 88 vCPU-minutes."]}}